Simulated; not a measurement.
{"material": "amorphous Sb₂₇Ge₁₄Te₅₉", "family": "selector and phase-change alloys", "design": {"base": "Te", "second": "Ge", "second_percent": 14, "third": "Sb", "third_percent": 27, "fourth": null, "fourth_percent": 0}, "nominal_atomic_percent": {"Ge": 14.0, "Sb": 27.0, "Te": 59.0}, "method": "One cell of this glass, which learned potentials quenched from the melt and DFT then relaxed. One cell's values scatter about the glass's. The melts were cooled under a load, which was chosen to bring six trial glasses near their measured densities. So fast a quench leaves more disorder than a real glass has, and the composition may really crystallise or unmix. VASP then calculated the cells in r²SCAN+rVV10 at one k-point, without spin. A cell counts as relaxed if no force is over 0.15 eV/Å. A learned potential proposes how the ions follow a strain or a field, and directions in which it slides are pinned. That can leave one cell's modulus a fifth too high. The moduli are Voigt's averages, an upper bound. Neighbours are counted within 0.4 Å of the sum of their covalent radii but not across four-membered rings, and their means are over the atoms. The mean bond length averages each kind of bond's median. The formation energy is from the elements' crystals and molecules, whose runs had their own cutoff and k-meshes, with no correction. The electrons' responses are plain r²SCAN's. The spectrum is of independent electrons on a finer mesh, with the empty bands raised by HSE06's shift. Tauc's line is fitted where α is 100,000 to 400,000 per cm. The index is at 1550 nm, from that spectrum alone. The index leaves out the defects' absorption, below the Tauc gap or under 0.25 eV in r²SCAN. A nearly gapless cell's index can be a fifth from the others'.", "check_against_measurements": {"summary": "Against measurements on chalcogenide films and glasses, this method's mean error, and its root-mean-square error in a change, were: density 3% low and 4% (32 cases, and 1 with no value); Young's modulus 14% low and 20% (32 cases); index 7% high and 11% (18 cases); dielectric constant κ 4% high and 24% (8 cases, and 2 with no value); Tauc gap 22% low and 29% (27 cases). Over amorphous materials of all sorts, they were 1% high and 2% for 50 bond lengths, and 1% high and 13% for 53 coordination numbers. Between like materials the Tauc gap did no better than predicting no change. There were too few cases to judge dielectric constant κ. No formation energy or thermal conductivity was compared.", "properties": {"density": {"bar": "met", "least_change_taken_as_resolved": "10%"}, "Young's modulus": {"bar": "missed, with an error in a change of 20%, against a bar of 13% and 44% for predicting no change", "least_change_taken_as_resolved": "22%"}, "refractive index": {"bar": "missed, with an error in a change of 11%, against a bar of 3.5% and 22% for predicting no change", "least_change_taken_as_resolved": "13%"}, "mean bond length": {"bar": "missed, with an error in a change of 2.7% among films, against a bar of 2% and 22% for predicting no change", "least_change_taken_as_resolved": "4%"}, "mean coordination number": {"bar": "missed, with an error in a change of 13% (15% among films), against a bar of 10% and 69% for predicting no change", "least_change_taken_as_resolved": "17%"}}, "failed": {"Tauc gap, between like materials": "an error in a change of 29%, against a bar of 9% and 24% for predicting no change"}}, "atoms_in_the_cell": {"Ge": 14, "Sb": 28, "Te": 60}, "density_g_per_cm3": 5.712, "youngs_modulus_gpa": 21.064, "mean_coordination": 2.725, "mean_bond_length_angstrom": 2.845, "formation_energy_ev_per_atom": 0.015, "bulk_modulus_gpa": 19.183, "shear_modulus_gpa": 7.997, "failures": [], "structure_from_the_learned_potential": {"cubic_cell_side_angstrom": 15.051, "positions_angstrom": {"Ge": [[12.595, 4.698, 0.199], [1.778, 9.059, 9.941], [11.482, 5.881, 2.159], [7.262, 14.731, 10.382], [0.04, 10.889, 7.171], [8.071, 4.695, 6.143], [2.577, 5.77, 7.255], [13.749, 12.2, 12.694], [4.598, 12.05, 10.699], [10.779, 9.433, 2.225], [1.533, 12.473, 4.034], [12.528, 8.567, 13.894], [7.089, 13.403, 7.006], [4.556, 6.914, 10.95]], "Sb": [[7.169, 14.565, 3.063], [12.421, 9.693, 10.154], [12.183, 0.848, 13.969], [8.675, 8.439, 9.323], [4.87, 14.984, 13.581], [9.897, 2.679, 2.296], [5.666, 10.312, 2.32], [5.0, 2.408, 7.72], [2.556, 11.662, 14.844], [11.118, 2.391, 7.603], [14.38, 1.316, 2.454], [13.885, 2.89, 11.451], [0.459, 4.823, 3.157], [7.029, 9.56, 13.145], [10.623, 5.648, 11.949], [13.083, 12.661, 6.636], [1.977, 4.353, 9.485], [9.852, 12.745, 3.599], [3.94, 10.642, 6.53], [12.08, 8.902, 5.602], [11.356, 11.626, 13.804], [7.869, 3.876, 10.394], [1.67, 0.358, 9.914], [14.004, 2.519, 7.23], [3.643, 7.484, 14.977], [6.078, 3.363, 1.508], [3.624, 7.365, 4.225], [3.258, 0.37, 2.407]], "Te": [[4.387, 5.164, 13.265], [6.776, 12.855, 12.159], [10.36, 14.115, 12.841], [14.664, 8.568, 8.343], [6.189, 11.111, 8.279], [8.356, 11.466, 5.525], [1.728, 6.611, 11.367], [3.284, 1.935, 0.109], [10.398, 7.603, 0.246], [9.997, 10.67, 11.574], [0.429, 6.141, 5.745], [10.88, 10.454, 7.815], [0.521, 10.328, 13.159], [7.007, 4.631, 14.065], [4.092, 12.828, 4.555], [14.645, 14.489, 13.523], [5.375, 1.55, 4.051], [14.151, 4.678, 9.127], [4.542, 4.944, 5.75], [10.785, 4.792, 6.202], [4.908, 14.895, 9.176], [2.056, 1.89, 7.543], [0.047, 14.282, 5.323], [4.304, 9.631, 12.232], [2.131, 11.964, 8.349], [13.092, 3.396, 3.879], [13.309, 5.997, 12.97], [1.729, 2.372, 11.893], [12.468, 11.335, 4.072], [14.477, 8.85, 0.639], [8.779, 11.128, 1.484], [7.957, 1.079, 0.828], [13.712, 12.3, 10.112], [10.936, 3.107, 10.644], [0.903, 10.045, 4.835], [9.083, 13.869, 8.775], [6.391, 8.06, 0.548], [0.777, 13.103, 1.547], [8.735, 1.217, 4.852], [6.137, 8.614, 4.535], [4.914, 4.02, 10.069], [2.871, 9.522, 2.112], [7.592, 1.639, 12.077], [5.107, 13.386, 0.869], [7.976, 2.499, 7.96], [14.707, 3.097, 0.163], [7.555, 7.196, 11.716], [11.063, 6.913, 9.434], [3.626, 8.024, 8.237], [3.694, 5.542, 2.024], [11.334, 0.338, 5.323], [1.801, 2.412, 4.023], [2.715, 13.466, 12.544], [13.529, 7.425, 2.931], [10.359, 3.481, 14.509], [8.046, 4.909, 2.848], [7.158, 6.781, 7.63], [13.78, 0.695, 9.533], [9.738, 8.088, 4.33], [11.783, 0.06, 1.594]]}}, "structure_relaxed_by_dft": {"cubic_cell_side_angstrom": 15.201, "positions_angstrom": {"Ge": [[12.659, 4.648, 0.264], [1.701, 9.22, 10.043], [11.527, 5.915, 2.17], [7.262, 14.988, 10.34], [0.081, 10.957, 7.214], [8.281, 5.272, 5.763], [2.362, 5.723, 7.461], [13.977, 12.276, 12.815], [4.613, 12.144, 10.885], [10.993, 9.486, 2.297], [1.548, 12.421, 3.963], [12.692, 8.548, 13.937], [7.074, 13.515, 6.965], [4.583, 7.075, 11.141]], "Sb": [[7.258, 14.488, 2.924], [12.55, 9.878, 10.317], [12.543, 0.868, 14.119], [8.728, 8.758, 9.894], [5.466, 15.083, 13.676], [10.096, 2.363, 2.279], [5.491, 10.621, 2.793], [4.822, 2.277, 7.867], [2.752, 11.838, 14.905], [11.259, 2.736, 7.535], [14.641, 1.183, 2.456], [13.584, 2.867, 11.372], [0.227, 4.855, 3.164], [7.054, 9.776, 13.584], [10.59, 5.542, 12.186], [13.275, 12.725, 6.663], [1.923, 4.395, 9.882], [10.135, 12.786, 3.754], [3.944, 10.606, 6.733], [12.075, 8.848, 5.866], [11.534, 12.023, 13.964], [7.742, 4.879, 9.505], [1.331, 0.382, 10.255], [14.133, 3.107, 7.172], [3.818, 7.482, 15.191], [6.192, 3.251, 1.534], [3.49, 7.232, 4.219], [3.437, 0.327, 2.338]], "Te": [[4.539, 5.195, 13.392], [6.944, 12.947, 12.032], [10.753, 14.4, 12.726], [14.716, 8.696, 8.44], [6.224, 11.211, 8.362], [8.47, 11.532, 5.632], [1.836, 6.795, 11.599], [3.724, 1.923, 0.036], [10.574, 7.688, 0.281], [10.152, 10.979, 11.729], [0.089, 5.849, 5.995], [10.947, 10.524, 7.935], [0.611, 10.43, 13.324], [7.1, 4.607, 14.333], [4.115, 12.778, 4.576], [14.972, 14.523, 13.657], [5.559, 1.217, 4.132], [14.217, 4.903, 9.378], [4.291, 4.961, 5.838], [11.011, 5.128, 6.047], [4.865, 14.957, 9.197], [2.002, 1.903, 7.895], [0.103, 14.241, 5.298], [4.404, 9.802, 12.526], [2.107, 12.066, 8.454], [13.21, 3.173, 3.911], [13.316, 5.937, 13.156], [1.406, 2.373, 12.19], [12.648, 11.254, 4.19], [14.673, 8.843, 0.532], [9.143, 11.296, 1.559], [8.048, 0.981, 0.754], [13.907, 12.44, 10.227], [10.755, 3.128, 10.63], [0.958, 10.031, 4.921], [9.069, 14.32, 8.64], [6.458, 8.261, 0.734], [0.869, 13.188, 1.485], [8.946, 1.088, 4.799], [5.914, 8.54, 4.781], [4.947, 4.118, 10.078], [2.915, 9.671, 2.032], [7.362, 1.78, 11.942], [5.444, 13.192, 0.809], [7.997, 3.05, 7.435], [14.907, 3.177, 0.318], [7.729, 7.404, 12.198], [11.017, 7.06, 9.794], [3.499, 8.049, 8.338], [3.794, 5.48, 2.012], [11.557, 0.473, 5.533], [1.852, 2.233, 3.875], [3.03, 13.821, 12.695], [13.686, 7.377, 2.9], [10.53, 3.311, 14.622], [8.36, 4.681, 2.912], [7.31, 7.188, 7.937], [13.706, 0.83, 9.416], [9.797, 8.191, 4.377], [11.947, 15.011, 1.457]]}}, "run_times": ["melt and quench on a learned NEP in LAMMPS, and an anneal on PET-MAD-S 1.6, 6 runs (98 to 102 atoms): 816 to 1,701 s each on 4 vCPUs (AMD EPYC, Intel Xeon).", "r²SCAN+rVV10 relaxation in VASP, 6 runs (98 to 102 atoms): 689 to 1,761 s each on 16 vCPUs (AMD EPYC, Intel Xeon).", "r²SCAN response to a field in VASP, with no result, 3 runs: 121 to 8,511 s each on 16 vCPUs (AMD EPYC, Intel Xeon).", "r²SCAN+rVV10 elastic constants in VASP, 6 runs (98 to 102 atoms): 782 to 1,614 s each on 16 vCPUs (AMD EPYC, Intel Xeon).", "HSE06 levels in VASP, 4 runs (98 to 102 atoms): 156 to 253 s each on 16 vCPUs (AMD EPYC).", "r²SCAN optical spectrum in VASP, 4 runs (98 to 102 atoms): 472 to 986 s each on 16 vCPUs (AMD EPYC).", "r²SCAN response to a field in VASP (102 atoms): 9,580 s on 16 vCPUs (AMD EPYC).", "r²SCAN+rVV10 force constants in VASP (102 atoms): 802 s on 16 vCPUs (Intel Xeon)."]}